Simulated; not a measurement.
{"formula": "RbPb2Br5", "space_group": "I4/mcm", "property": "relaxed structure and ground state", "method": {"name": "PBE0", "program": "dft", "in_general": "The crystal is relaxed with density functional theory in a plane-wave PAW code, using PBE0, a hybrid functional with a quarter of exact exchange, with spin. DFT starts from a learned potential's guess (PET-MAD or PET-OMat) where that lies near the starting structure, and from the starting structure too where the guess goes far. A few collinear magnetic orders are tried wherever a moment survives, and the relaxation keeps the starting symmetry unless such an order lowers it. All this is at 0 K, for perfectly ordered crystals, without zero-point energy, spin–orbit coupling, a Hubbard U or long-range dispersion forces. Here r²SCAN relaxes each crystal first and searches its magnetic orders. PBE0 then relaxes it again on a coarser k-mesh, and its energy is corrected to the usual mesh by the change that r²SCAN shows between the two. In HSE06, where we tested it, that leaves an error of about 2 meV per atom in an insulator, and up to 20 in a metal. Where both functionals give a crystal no moments and a gap of over 0.15 eV, and r²SCAN shows that the coarser mesh displaces its structure, that is corrected in the same way.", "caveats": ["Here k is in the reciprocal axes of the conventional cell. PBE0 is meant for wide gaps. In our tests, those that it put under 5 eV were 0.5 eV too wide on average, though ZnO's and AgCl's were a little too narrow.", "Spin–orbit coupling, which is left out, may narrow this gap. In our tests on 186 insulators with lead, pooled over methods from PBE and r²SCAN to hybrids and G₀W₀, it took 0.3 eV off the gap in the median, and up to 1.4."]}, "values": {"volume_Å3_per_atom": 34.43, "density_g_per_cm3": 5.42, "formation_energy_eV_per_atom": -1.262, "band_gap_eV": 4.57, "least_direct_gap_eV": 4.84, "magnetic_order": "none"}, "structure": {"cell": {"a": 8.503, "c": 15.238}, "sites": [["Rb", "4a", 0, 0, 0.25], ["Pb", "8h", 0.1687, 0.6687, 0], ["Br", "4c", 0, 0, 0], ["Br", "16l", 0.1564, 0.6564, 0.37]], "relaxed_in": "PBE0", "starting_structure": "a measured one from the Crystallography Open Database", "before_relaxation": {"space_group": "I4/mcm", "cell": {"a": 8.41, "c": 14.5}, "sites": [["Rb", "4a", 0, 0, 0.25], ["Pb", "8h", 0.158, 0.658, 0], ["Br", "4c", 0, 0, 0], ["Br", "16l", 0.163, 0.663, 0.365]]}}, "measured": ["Measured at an unlisted temperature: a = 8.410 Å and c = 14.500 Å (Journal of the Chemical Society, page 119, 1937; COD 1010211). Cells that old were often given in kX units, and so may be 0.2% too short. The relaxed volume is 7.4% larger. In the measured cell, the relaxed fractional coordinates put every atom within 0.13 Å of its measured place."], "notes_on_the_results": {"notes": ["Relaxed RbPb₂Br₅: space group I4/mcm, 16 atoms in the primitive cell, 34.43 Å³ per atom, 5.42 g/cm³", "Neighbours: Rb has 10 Br (8 at 3.69 and 2 at 3.81 Å). Pb has 8 Br (2 at 2.89, 2 at 3.16 and 4 at 3.40 Å). Br1 has 4 Pb at 3.16 Å and 2 Rb at 3.81 Å. Br2 has 3 Pb (1 at 2.89 and 2 at 3.40 Å) and 2 Rb at 3.69 Å.", "Formation energy: −1.262 eV per atom, from bcc Rb (space group Im-3m), fcc Pb (space group Fm-3m) and solid Br₂ (space group Cmce).", "Magnetism: no moments.", "r²SCAN had relaxed the crystal to 33.36 Å³ per atom.", "Band gap (PBE0): 4.57 eV, indirect, from a point near k = (0.55, 0.01, 0.04) to the zone-boundary point k = (0, 0, 1). The least direct gap is 4.84 eV, at the zone-boundary point k = (0, 0, 1). Spin–orbit coupling, which is left out, may narrow this gap. In our tests on 186 insulators with lead, pooled over methods from PBE and r²SCAN to hybrids and G₀W₀, it took 0.3 eV off the gap in the median, and up to 1.4. On this structure r²SCAN's gap is 3.43 eV, and its least direct gap is 3.63 eV. Here k is in the reciprocal axes of the conventional cell. PBE0 is meant for wide gaps. In our tests, those that it put under 5 eV were 0.5 eV too wide on average, though ZnO's and AgCl's were a little too narrow."]}, "run_times": {"this_calculation": ["r²SCAN single point, 4 runs (16 atoms): from 11 s (2×2×2 k-mesh) to 19 s (16 k-points, spin-polarised) on 4 vCPUs (Intel Xeon), summing to 66 s.", "r²SCAN relaxation (16 atoms, 16 k-points, 5 steps): 23 s on 4 vCPUs (Intel Xeon).", "PBE0 relaxation (16 atoms, 2×2×2 k-mesh, 6 steps): 34 s on 16 vCPUs (AMD EPYC).", "r²SCAN single point with band energies, 3 runs (16 atoms, 16 k-points): from 7 s (bands at 31 k-points) to 20 s (bands at 26 k-points) on 16 vCPUs (Intel Xeon), summing to 43 s.", "PBE0 single point with band energies (16 atoms, 16 k-points, bands at 1 k-point): 27 s on 16 vCPUs (AMD EPYC).", "Together these used 34 vCPU-minutes."]}}